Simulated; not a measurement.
{"formula": "Sr6Au3Zn", "space_group": "P2_1/m", "property": "relaxed structure and formation energy", "method": {"name": "r²SCAN", "program": "dft", "known_error": "On alloys and other crystals with few anions or none in our tests, it missed measured formation enthalpies by 0.05 eV per atom and volumes by 1.5% on average. Its competing phases and elements may have used any of our builds. Put on one zero, their energies agreed within 0.13 meV per atom in nine of ten, but about one magnetic run in fifty ended in another state."}, "notes": ["A learned potential took the relaxation's first steps, and DFT finished it. No distortion of lower symmetry was looked for, except any that an order of spins or orbitals brings, so the crystal may be unstable against one.", "The values with spin–orbit coupling rest on a further run, with no atom moved. All the others leave it out.", "The hull is built from a list of measured and predicted phases of these elements, in the same method. Most of those were relaxed by a learned potential and then loosely by DFT, which in a few left the potential's cell as it was.", "In our tests the cohesive energies of 22 transition metals missed by 0.4 eV per atom on average, and a compound carries its elements' errors in proportion.", "The states at the Fermi level are averaged over about 0.1 eV.", "A label such as Sr1 counts that element's sites, in the structure's order.", "The formation energy is relative to fcc Sr (ferromagnetic in r²SCAN, unlike the real metal; the moments lower that metal by about 8 meV per Sr atom), fcc Au and hcp Zn.", "Our list of phases has no other structure of this formula, so none was compared."], "structure": {"cell": {"a": 11.745, "b": 4.533, "c": 14.41, "beta": 111.81}, "sites": [["Sr", "2e", 0.0149, 0.25, 0.3902], ["Sr", "2e", 0.0637, 0.25, 0.9074], ["Sr", "2e", 0.3893, 0.25, 0.5799], ["Sr", "2e", 0.6589, 0.25, 0.9075], ["Sr", "2e", 0.6596, 0.25, 0.1956], ["Sr", "2e", 0.7491, 0.25, 0.6776], ["Au", "2e", 0.1636, 0.25, 0.1539], ["Au", "2e", 0.4116, 0.25, 0.9696], ["Au", "2e", 0.809, 0.25, 0.4774], ["Zn", "2e", 0.4151, 0.25, 0.2725]], "relaxed_in": "r²SCAN", "before_relaxation": {"source": "a calculated one from the Alexandria database", "space_group": "P2_1/m", "cell": {"a": 11.831, "b": 4.549, "c": 14.422, "beta": 111.69}, "sites": [["Sr", "2e", 0.0177, 0.25, 0.3904], ["Sr", "2e", 0.0671, 0.25, 0.9067], ["Sr", "2e", 0.392, 0.25, 0.577], ["Sr", "2e", 0.6578, 0.25, 0.906], ["Sr", "2e", 0.6606, 0.25, 0.199], ["Sr", "2e", 0.751, 0.25, 0.6765], ["Au", "2e", 0.1583, 0.25, 0.1534], ["Au", "2e", 0.4078, 0.25, 0.9673], ["Au", "2e", 0.8071, 0.25, 0.4729], ["Zn", "2e", 0.4164, 0.25, 0.2766]]}}, "values": {"formation_energy_eV_per_atom": -0.502, "energy_above_hull_meV_per_atom": 62, "cohesive_energy_eV_per_atom": 2.75, "band_gap_eV": 0.0, "states_at_fermi_level_per_eV_per_atom": 0.66, "unenhanced_sommerfeld_coefficient_mJ_per_K2_per_mol_of_atoms": 1.55, "density_g_per_cm3": 5.51, "volume_Å3_per_atom": 35.61, "magnetic_order": "none", "formation_energy_with_spin_orbit_eV_per_atom": -0.504, "band_gap_with_spin_orbit_eV": 0.0, "states_at_fermi_level_with_spin_orbit_per_eV_per_atom": 0.67, "dimensions_of_bonding": 3, "is_polar": false, "nearest_neighbours_Å": {"Au–Zn": 2.81, "Au–Au": 2.98, "Sr–Au": 3.11}, "neighbours": {"Sr1": "3 Au (1 at 3.11 and 2 at 3.18 Å) and 5 Sr (2 at 3.97, 2 at 4.01 and 1 at 4.07 Å)", "Sr2": "4 Au (1 at 3.30, 2 at 3.36 and 1 at 3.84 Å) and 3 Sr (1 at 3.94 and 2 at 4.05 Å)", "Sr3": "2 Au at 3.13 Å, 2 Zn at 3.36 Å and 6 Sr at 3.93 to 4.23 Å", "Sr4": "5 Au (2 at 3.17, 1 at 3.34 and 2 at 3.41 Å), 2 Zn at 3.31 Å and 6 Sr (1 at 3.84, 2 at 4.05 and 3 at 4.15 Å)", "Sr5": "4 Au (2 at 3.17, 1 at 3.47 and 1 at 3.78 Å), 1 Zn at 3.44 Å and 6 Sr (1 at 4.07, 3 at 4.15 and 2 at 4.16 Å)", "Sr6": "3 Au (2 at 3.20 and 1 at 3.21 Å), 2 Zn at 3.22 Å and 7 Sr at 3.84 to 4.13 Å", "Au1": "1 Zn at 2.81 Å and 7 Sr at 3.20 to 3.41 Å", "Au2": "2 Au at 2.98 Å and 7 Sr at 3.17 to 3.84 Å", "Au3": "7 Sr (6 at 3.11 to 3.21 and 1 at 3.78 Å)", "Zn": "1 Au at 2.81 Å and 7 Sr at 3.22 to 3.44 Å"}, "lowest_mixture_of_other_formulas": [{"formula": "Sr2Au", "space_group": "Pbca", "share_of_atoms": 0.6, "formation_energy_eV_per_atom": -0.59, "structure_is_by_analogy": true}, {"formula": "Sr3Au2", "space_group": "R-3", "share_of_atoms": 0.25, "formation_energy_eV_per_atom": -0.693, "structure_is_from": "the Materials Project"}, {"formula": "SrZn2", "space_group": "Imma", "share_of_atoms": 0.15, "formation_energy_eV_per_atom": -0.246, "structure_is_from": "the Materials Project"}], "energy_above_that_mixture_meV_per_atom": 62}, "notes_on_the_results": {"notes": ["No lower state came from starting with parallel spins."]}, "run_times": {"relaxation_and_ground_state": ["The learned potential PET-MAD, first guess at the structure, which DFT may not use (20 atoms): 12 s on 4 vCPUs (AMD EPYC).", "r²SCAN single point (20 atoms, 16 k-points, spin-polarised): 93 s on 4 vCPUs (Intel Xeon).", "r²SCAN single point, 3 runs (20 atoms, 48 k-points, light settings): from 12 s to 82 s (spin-polarised) on 16 vCPUs (Intel Xeon), summing to 2.4 min.", "r²SCAN relaxation, 2 runs (20 atoms): 18 s (60 k-points, 6 steps) and 70 s (140 k-points, 4 steps) on 16 vCPUs.", "r²SCAN single point with band energies (20 atoms, 70 k-points, bands at 117 k-points): 64 s on 16 vCPUs (Intel Xeon).", "r²SCAN single point with density of states (20 atoms, 36 k-points, 288-point k-mesh for the density of states): 43 s on 16 vCPUs (Intel Xeon).", "r²SCAN+SOC single point with density of states (20 atoms, 36 k-points, 288-point k-mesh for the density of states): 2.8 min on 16 vCPUs (Intel Xeon).", "Together these used 2.3 vCPU-hours."]}}